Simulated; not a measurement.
{"formula": "CrGa12Al6", "space_group": "P-1", "property": "magnetic ground state among collinear orders", "method": {"name": "r²SCAN", "program": "dft", "known_error": "On metals of V to Ni other than oxides and halides in our tests, it told rightly whether a magnet has a net moment or is an antiferromagnet in 82 of 96, made strong magnets' net moments 14% too large on average, and gave moments to 13 of 22 that have no magnetic order. Its competing phases and elements may have used any of our builds. Put on one zero, their energies agreed within 0.13 meV per atom in nine of ten, but about one magnetic run in fifty ended in another state."}, "notes": ["The moments are spins alone, and a site's is that within a sphere whose radius is about 0.4 of its atom's shortest bond.", "A label such as Al1 counts that element's sites, in the structure's order.", "r²SCAN puts the magnetic metals Cr, Fe and Co too low in energy beside many of their compounds, so one that has been made can seem unstable, most of all where that element is among its competing phases.", "Plain r²SCAN's moments in the antiferromagnetic metals that we tested were about right where the measured ones are large, but 1 to 2 μB too high where those are about 2 μB or less. Plain r²SCAN also gives moments, small or large, to many metals that have no magnetic order."], "caution": "Some of these results are doubtful; see the notes after them.", "values": {"magnetic_order": "antiferromagnetic", "kind_of_order_is_decided_in_this_method": true, "net_moment_μB_per_formula_unit": 0.0, "site_moments_μB": {"Cr": [2.65, -2.65], "Al1": [0.03, -0.03]}, "list_of_orders_from_another_structure_or_filling": [{"order": "the ground state's order (spins opposed in 2/3 of the Cr–Cr pairs at 7.08 Å)", "energy_meV_per_magnetic_atom": -54}, {"order": "spins opposed in all of the Cr–Cr pairs at 7.08 Å", "energy_meV_per_magnetic_atom": -34}, {"order": "spins opposed in 1/3 of the Cr–Cr pairs at 7.08 Å", "energy_meV_per_magnetic_atom": -30}, {"order": "parallel spins", "energy_meV_per_magnetic_atom": 0}]}, "structure": {"cell": {"a": 6.936, "b": 7.204, "c": 7.23, "alpha": 74.6, "beta": 79.92, "gamma": 80.55}, "sites": [["Cr", "1a", 0, 0, 0], ["Ga", "2i", 0.0026, 0.6727, 0.8593], ["Ga", "2i", 0.1431, 0.9773, 0.3448], ["Ga", "2i", 0.2436, 0.5012, 0.5522], ["Ga", "2i", 0.3349, 0.1378, 0.9848], ["Ga", "2i", 0.4386, 0.8059, 0.5246], ["Ga", "2i", 0.4931, 0.4659, 0.8113], ["Al", "2i", 0.1006, 0.6324, 0.2202], ["Al", "2i", 0.2076, 0.1243, 0.6389], ["Al", "2i", 0.348, 0.7998, 0.8995]], "relaxed_in": "r²SCAN", "starting_structure": "a calculated one from the Alexandria database"}, "ground_state": {"method": "r²SCAN", "program": "dft", "energy_above_hull_meV_per_atom": 119}, "notes_on_the_results": {"notes": ["By their coarse meshes of k-points, the list's energies can be several meV off.", "The runs in the list of orders had another structure, spin state or filling of the orbitals than the ground state, so their energies don't measure the coupling of its spins.", "The crystal's relaxation began in space group R-3 with 19 atoms in the primitive cell, and didn't keep that symmetry.", "Spins are opposed in all of the Cr–Cr pairs at 6.94 Å and in none at 7.20 Å. The spins form alternating (101) layers, 5.2 Å apart. With its spins parallel, the net moment is 2.12 μB per formula unit, which counts the spin outside the spheres too.", "This is the lowest state found from five collinear starts. The list's distances and energies, per Cr, are from rougher runs with fewer k-points, on the structure to which parallel spins first relaxed. With the two compared states relaxed and with the full k-points, this state lies 79 meV per Cr below parallel spins. The list leaves out the state without moments, which lies at +212.", "Parallel spins gain 40 meV per Cr by a distortion that changes the crystal's symmetry, to which an opposed order led, and the comparison allows for that."]}}